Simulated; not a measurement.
{"fragment": "CH3C(CH)CH2", "formula": "C4H6", "face": "IrAl(110)", "about": "Part of a network of reactions for the thermal atomic layer deposition of IrAl on itself. The slab was cut from the crystal at rev-vdW-DF2's lattice (a = 3.006 Å), and is 6.5 Å thick, with its lowest 50% of atoms held and Al and Ir outermost. In rev-vdW-DF2 it had the lowest surface energy, by only 1 to 3%, of 8 endings of 5 low-index faces that aren't polar, each in its smallest cell, at chemical potentials midway between those of the film's equilibria with its two neighbouring solids. In rev-vdW-DF2's tests of this slab with Cl, CO and an adatom, a finer k-mesh than the energies' moved an energy of adsorption by up to 0.04 eV (2.2%), a wider cell (where the site was the same) by 0.02 eV (1.0%), and more held layers by 0.08 eV (4.1%), where the percentages are of those energies' mean size.", "method": "Plane-wave PAW DFT. rev-vdW-DF2 made the structures and vibrations, from starts that learned potentials proposed, and r²SCAN+rVV10, optB88-vdW and RPBE are single points on those structures. optB88-vdW is close kin to rev-vdW-DF2, so their agreement shows little, and RPBE has no dispersion, so it binds large fragments too weakly. A star marks what is adsorbed. Each fragment is alone in its cell on a clean face, where a film that grows is crowded and rough. Energies are electronic, with no zero-point energy unless they say so. The slab is Al32Ir32, with its lowest 32 atoms held, in a cell of 1.02 nm² by 25 Å, with a dipole correction. Its k-mesh is 2×2 shifted for structures and 3×3 for energies, which are extrapolated from a Gaussian smearing of 0.2 eV. Each energy had a search for lower electronic states. rev-vdW-DF2's also tested for a magnet, and the other methods have spin only where it found one. Free molecules and solids were relaxed in rev-vdW-DF2 too, in cells and meshes of their own, and each method has one cutoff for them and the slab. Atoms count as bonded within 1.22 times the sum of their covalent radii plus 0.1 Å, and hollows of different stacking aren't told apart. Wavenumbers are with the slab held still, so by the reduced mass the stretch of a bond to one of its atoms is too low, by up to about half where that atom is much the lighter.", "search": "The learned potential PET-MAD relaxed 112 starts, which were made by docking it at random sites. It then tried 64 changes to the lowest. Another learned potential relaxed 144 more starts. DFT relaxed 4 of the proposed structures.", "known_errors": ["Against 9 binding energies of H, O and small molecules on Ru, Rh and Ir, derived from measurements, the mean absolute error was 0.33 eV (29% of the mean size) in rev-vdW-DF2, 0.49 (43%) in r²SCAN+rVV10, 0.33 (29%) in optB88-vdW and 0.29 (25%) in RPBE. In rev-vdW-DF2, all of them were too strong. RPBE's error is mostly that of NH₃ and two alkanes, which it binds too weakly or not at all. In rev-vdW-DF2, 7 differences between them of over 0.2 eV (0.61 on average) were 25% off, and 100% had the right sign. So rev-vdW-DF2 missed our pass mark (0.2 eV and 25%, with differences under 50% off and 85% right in sign). Trends between faces are barely tested. No measured case had a halogen, a precursor or a large ligand, or was on Mo or a compound.", "A random 75 early fragments were searched again, about three times as hard and from another seed. In rev-vdW-DF2 that found a state over 0.1 eV lower (3% of a mean formation energy) in 6 of them, by at most 0.8 eV. The larger ones among them had had about 50 to 65 starts on PET-MAD, where later ones have 112."], "formation_energy_eV": {"reaction": "4 CH4(g) → CH3C(CH)CH2* + 5 H2(g)", "rev-vdW-DF2": 3.18, "r²SCAN+rVV10": 3.5, "optB88-vdW": 3.22, "RPBE": 4.46, "range": "1.28 eV, 36% of their mean size (0.32 eV without RPBE)", "signs": "agree"}, "in_rev-vdW-DF2": {"bonded": "C to 1 Al and 1 Ir; C to 1 Al; C to 1 Ir", "bonds_to_the_slab_Å": {"C1–Ir(s)": [2.09], "C1–Al(s)": [2.29], "C3–Al(s)": [2.51], "C4–Ir(s)": [2.16]}, "own_bonds_Å": {"C1–C3": 1.38, "C3–C4": 1.49, "C3–C7": 1.5}, "bader_charge_e": -0.63, "bader_charges_e": {"C1": -0.45, "C3": -0.1, "C4": -0.16, "C7": 0.02}, "work_function_eV": {"clean": 5.22, "with_it": 4.63}, "d_band_centre_of_the_bonded_atoms_when_clean_eV": -1.69, "largest_move_of_a_slab_atom_Å": 0.13, "wavenumbers_cm-1": "67 106 141 181 243 303 319 420 557 616 678 832 852 959 984 1041 1096 1158 1297 1350 1379 1411 1421 1469 2896 2923 2942 2955 2972 3020", "poses_and_their_eV_above_it_on_the_structures_mesh": [["C to 1 Al and 1 Ir; C to 1 Al; C to 1 Ir", 0.0], ["C to 1 Al and 1 Ir (×2); C to 1 Al", 0.16], ["C to 1 Al and 1 Ir; C to 1 Ir (×2)", 0.23]], "structure_Å": "C1 0.00 0.00 1.65; H2 -0.09 -0.97 2.16; C3 0.82 0.88 2.34; C4 0.97 2.31 1.94; H5 1.88 2.74 2.39; H6 0.12 2.88 2.37; C7 1.53 0.46 3.60; H8 1.34 -0.60 3.84; H9 2.62 0.60 3.48; H10 1.21 1.09 4.45; Al(s) 1.62 0.22 0.06; Ir(s) -1.03 0.32 -0.14; Ir(s) 0.69 2.74 -0.16"}, "run_times": ["a search for a fragment's poses with the learned potential PET-MAD (74 atoms): 347 s on 16 vCPUs (Intel Xeon).", "relaxations with a learned potential, and not DFT (74 atoms): 14 s on one shared H100.", "rev-vdW-DF2 relaxation of a slab, 5 runs (64 to 74 atoms): 18 to 215 s each on 16 vCPUs (AMD EPYC, Intel Xeon).", "rev-vdW-DF2 single point on a slab, with a search for lower electronic states, 3 runs (64 to 74 atoms): 13 to 396 s each on 16 vCPUs (AMD EPYC).", "r²SCAN+rVV10 single point on a slab, with a search for lower electronic states, 2 runs (64 to 74 atoms): 79 to 101 s each on 16 vCPUs (AMD EPYC).", "optB88-vdW single point on a slab, with a search for lower electronic states, 2 runs (64 to 74 atoms): 30 to 44 s each on 16 vCPUs (AMD EPYC).", "RPBE single point on a slab, with a search for lower electronic states, 2 runs (64 to 74 atoms): 19 to 30 s each on 16 vCPUs (AMD EPYC).", "rev-vdW-DF2 force constants of an adsorbate by finite differences in the DFT code, 2 runs (74 atoms): 252 to 275 s each on 16 vCPUs (AMD EPYC)."]}